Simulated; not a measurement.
{"formula": "Ni4Pt7", "space_group": "P-1", "property": "relaxed structure and formation energy", "method": {"name": "r²SCAN", "program": "dft", "known_error": "On magnetic metals in our tests, it missed measured formation enthalpies by 0.08 eV per atom and volumes by 2% on average. Its competing phases and elements may have used one too. Put on one zero, their energies agreed within 0.13 meV per atom in nine of ten, but about one magnetic run in fifty ended in another state."}, "notes": ["A learned potential took the relaxation's first steps, and DFT finished it. No distortion of lower symmetry was looked for, except any that an order of spins or orbitals brings, so the crystal may be unstable against one.", "The values with spin–orbit coupling rest on a further run, with no atom moved and the spins started along c. All the others leave it out.", "The hull is built from a list of measured and predicted phases of these elements, in the same method. Most of those were relaxed by a learned potential and then loosely by DFT, which in a few left the potential's cell as it was.", "In our tests the cohesive energies of 22 transition metals missed by 0.4 eV per atom on average, and a compound carries its elements' errors in proportion.", "The states at the Fermi level are averaged over about 0.1 eV.", "A label such as Ni1 counts that element's sites, in the structure's order.", "The formation energy is relative to ferromagnetic fcc Ni and fcc Pt.", "Our list of phases has no other structure of this formula, so none was compared.", "r²SCAN can give a metal moments that are too large, or that the real one lacks, and can choose the wrong order."], "values": {"formation_energy_eV_per_atom": -0.085, "energy_above_hull_meV_per_atom": 41, "cohesive_energy_eV_per_atom": 5.39, "band_gap_eV": 0.0, "states_at_fermi_level_per_eV_per_atom": 0.83, "unenhanced_sommerfeld_coefficient_mJ_per_K2_per_mol_of_atoms": 1.97, "density_g_per_cm3": 17.36, "volume_Å3_per_atom": 13.91, "magnetic_order": "ferromagnetic", "kind_of_order_is_decided_in_this_method": true, "net_moment_μB_per_formula_unit": 6.25, "formation_energy_with_spin_orbit_eV_per_atom": -0.075, "band_gap_with_spin_orbit_eV": 0.0, "states_at_fermi_level_with_spin_orbit_per_eV_per_atom": 0.91, "dimensions_of_bonding": 3, "is_polar": false, "nearest_neighbours_Å": {"Pt–Pt": 2.62, "Ni–Pt": 2.63}, "neighbours": {"Ni1": "9 Pt at 2.65 to 2.72 Å and 3 Ni (1 at 2.68, 1 at 2.73 and 1 at 2.74 Å) [cuboctahedron]", "Ni2": "9 Pt at 2.63 to 2.74 Å and 3 Ni (1 at 2.68, 1 at 2.71 and 1 at 2.73 Å) [cuboctahedron]", "Pt1": "6 Pt (2 at 2.68, 2 at 2.71 and 2 at 2.73 Å) and 6 Ni (2 at 2.71 and 4 at 2.72 Å) [cuboctahedron]", "Pt2": "6 Pt at 2.62 to 2.80 Å and 6 Ni at 2.63 to 2.74 Å [cuboctahedron]", "Pt3": "5 Ni at 2.67 to 2.70 Å and 7 Pt at 2.68 to 2.75 Å [cuboctahedron]", "Pt4": "4 Ni (1 at 2.65, 2 at 2.68 and 1 at 2.72 Å) and 8 Pt at 2.67 to 2.79 Å [cuboctahedron]"}, "lowest_mixture_of_other_formulas": [{"formula": "NiPt2", "space_group": "I4/mmm", "share_of_atoms": 0.818, "formation_energy_eV_per_atom": -0.125, "structure_is_from": "Alexandria"}, {"formula": "NiPt", "space_group": "P4/mmm", "share_of_atoms": 0.182, "formation_energy_eV_per_atom": -0.132, "structure_is_from": "the Materials Project"}], "energy_above_that_mixture_meV_per_atom": 41}, "structure": {"cell": {"a": 4.627, "b": 4.706, "c": 7.163, "alpha": 95.98, "beta": 90.16, "gamma": 99.33}, "sites": [["Ni", "2i", 0.0936, 0.5437, 0.1839], ["Ni", "2i", 0.1842, 0.0929, 0.3641], ["Pt", "1a", 0, 0, 0], ["Pt", "2i", 0.2625, 0.6436, 0.5451], ["Pt", "2i", 0.3623, 0.1808, 0.7237], ["Pt", "2i", 0.4466, 0.7196, 0.9079]], "relaxed_in": "r²SCAN", "before_relaxation": {"source": "a calculated one from the Alexandria database", "space_group": "P-1", "cell": {"a": 4.666, "b": 4.744, "c": 7.186, "alpha": 96.27, "beta": 90.28, "gamma": 99.02}, "sites": [["Ni", "2i", 0.0919, 0.5439, 0.1819], ["Ni", "2i", 0.182, 0.0934, 0.3642], ["Pt", "1a", 0, 0, 0], ["Pt", "2i", 0.2649, 0.6412, 0.5403], ["Pt", "2i", 0.3558, 0.1795, 0.7223], ["Pt", "2i", 0.4529, 0.7212, 0.9061]]}}, "repeats": [{"of": "relaxation and ground state", "report": ["It gave no result. It was stopped before it finished."], "run_times": {"this_calculation": ["The learned potential PET-OMat, finite-difference Hessian to precondition DFT's relaxation, 2 runs (11 atoms): 8 to 9 s each on 4 vCPUs (Intel Xeon)."]}}], "notes_on_the_results": {"notes": ["The relaxed crystal is itself among the listed phases, one from Alexandria."]}, "run_times": {"relaxation_and_ground_state": ["The learned potential PET-OMat, first guess at the structure, which DFT may not use (11 atoms): 7 s on 4 vCPUs (AMD EPYC).", "r²SCAN single point, 28 runs: from 14 s (11 atoms, 324 k-points, light settings) to 9.7 min (22 atoms, 168 k-points, spin-polarised, light settings) on 4 vCPUs, summing to 81 min.", "r²SCAN single point, 9 runs (spin-polarised): from 4 s (22 atoms, 162 k-points, light settings) to 6 s (22 atoms, 324 k-points) on one H100 GPU, summing to 42 s.", "r²SCAN single point, 6 runs (spin-polarised, light settings): from 15 s (11 atoms, 336 k-points) to 5.0 min (22 atoms, 168 k-points) on 16 vCPUs, summing to 9.3 min.", "r²SCAN relaxation, 2 runs (spin-polarised): 5 s (22 atoms, 140 k-points, 5 steps) and 6 s (11 atoms, 240 k-points, 6 steps) on one H100 GPU.", "r²SCAN single point (11 atoms, 324 k-points, spin-polarised, light settings): 4.0 min on 4 vCPUs (Intel Xeon 6975P-C).", "r²SCAN single point with band energies (11 atoms, 560 k-points, bands at 371 k-points, spin-polarised): 2.3 min on 16 vCPUs (Intel Xeon).", "r²SCAN single point with band energies (11 atoms, 560 k-points, bands at 371 k-points, spin-polarised): 6 s on one H100 GPU.", "r²SCAN single point with density of states (11 atoms, 120 k-points, 960-point k-mesh for the density of states, spin-polarised): 2.1 min on 4 vCPUs (Intel Xeon Platinum 8488C).", "r²SCAN+SOC single point with density of states (11 atoms, 120 k-points, 960-point k-mesh for the density of states): 8.4 min on 16 vCPUs (AMD EPYC).", "Together these used 11 vCPU-hours and 58 s of an H100."]}}